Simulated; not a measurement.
{"formula": "Cu2HfAl", "space_group": "Fm-3m", "property": "Bader charges", "method": {"name": "r²SCAN, with Bader's analysis of the density", "program": "our DFT code", "known_error": "In our tests on over 100 crystals, our DFT code's and VASP's mean charges of an element differed by 0.01 e in the median, and by about 0.3 e at most, in perchlorates, where our DFT code's match a calculation with all the electrons."}, "notes": ["A Bader charge is not an oxidation state: in a salt it's usually smaller, and in an alloy it also counts how the atoms share the space.", "Our own script averages the atoms' charges, and gives any maximum of the density on a bond between two like atoms of a non-metal or metalloid to those atoms.", "Electrons between the atoms, as in an electride, count as an atom's unless the density has a maximum there.", "The values leave out spin–orbit coupling."], "structure": {"cell": {"a": 6.16}, "sites": [["Cu", "8c", 0.25, 0.25, 0.25], ["Hf", "4a", 0, 0, 0], ["Al", "4b", 0.5, 0.5, 0.5]], "relaxed_in": "r²SCAN", "starting_structure": "a calculated one from the Materials Project"}, "values": {"mean_charges_e": {"Cu": -1.24, "Hf": 1.48, "Al": 1.0}, "mean_basin_volumes_Å3": {"Cu": 17.1, "Hf": 13.7, "Al": 10.5}}, "ground_state": {"method": "r²SCAN", "program": "our DFT code", "energy_above_hull_meV_per_atom": 14, "magnetic_order": "none"}, "run_times": {"this_property": ["Our DFT code, r²SCAN single point with Bader charges (4 atoms, 15×15×15 k-mesh): 13 s on 4 vCPUs (Intel Xeon)."]}}